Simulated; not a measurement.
{"formula": "DyTaO4", "space_group": "P2/c", "property": "elastic stiffness", "method": {"name": "r²SCAN, from the stresses under strains of about 1% with the atoms relaxed, at 0 K", "program": "our DFT code", "known_error": "In our tests of r²SCAN on semiconductors and insulators without moments, the bulk modulus was typically 6% from the measured one (167 crystals), and the shear modulus 4%, mostly too high (57)."}, "notes": ["The constants are the independent ones, in Voigt's notation, with x along a and y in the plane of a and b.", "The first three moduli are a polycrystal's, as Hill's means of Reuss's and Voigt's bounds, and they give the sound speeds and the Debye temperature. The hydrostatic bulk modulus is a single crystal's, in the limit of zero pressure. The minimum conductivity is Cahill's estimate of what vibrations alone would carry in the same solid fully disordered, at high temperature, and isn't the crystal's.", "An elastically stable crystal can still have unstable vibrations.", "With 4f held in the core, any softening from those electrons' order or their response to a strain is left out. In our tests on 19 such crystals of trivalent lanthanides, eight of them elements, the bulk modulus was typically 4% from the measured one.", "The values leave out spin–orbit coupling.", "The remaining notes are on the crystal's structure and ground state.", "Dy is calculated as trivalent, with its 4f electrons held in the core, so their moment and levels are left out. Its PAW file is pslibrary's, regenerated with an added f projector that was set by agreement with VASP.", "The gap in r²SCAN is usually too narrow, but the 4f levels that are left out, above all Pr's and Tb's, can really lie inside a wide gap, and make the real one narrower still.", "The ground state's values with spin–orbit coupling are our DFT code's without it, plus the changes that VASP finds in r²SCAN, since our DFT code can't add it with our PAW files that hold 4f electrons in the core."], "values": {"bulk_modulus_GPa": 165, "shear_modulus_GPa": 78.7, "young_modulus_GPa": 204, "poisson_ratio": 0.29, "elastically_stable": true, "elastic_constants_GPa": {"C11": 330, "C12": 99.5, "C13": 131, "C22": 210, "C23": 100, "C33": 335, "C44": 66.7, "C55": 77.6, "C66": 76.7, "C15": 20.0, "C25": -7.2, "C35": 13.2, "C46": -4.5}, "density_g_per_cm3": 9.24, "hydrostatic_bulk_modulus_GPa": 160, "bulk_modulus_bounds_GPa": [160, 171], "shear_modulus_bounds_GPa": [77.0, 80.5], "universal_anisotropy_index": 0.3, "bulk_over_shear_modulus": 2.1, "young_moduli_along_x_y_z_GPa": [254, 164, 261], "linear_compressibilities_along_x_y_z_per_TPa": [1.47, 3.37, 1.41], "longitudinal_sound_speed_km_per_s": 5.41, "transverse_sound_speed_km_per_s": 2.92, "mean_sound_speed_km_per_s": 3.26, "debye_temperature_K": 421, "minimum_lattice_thermal_conductivity_W_per_m_K": 1.2}, "measured": ["Measured on DyTaO4 (phase not stated): Young's modulus 135.45 GPa."], "structure": {"cell": {"a": 5.111, "b": 5.439, "c": 5.303, "beta": 96.5}, "sites": [["Dy", "2e", 0, 0.2351, 0.25], ["Ta", "2f", 0.5, 0.6958, 0.25], ["O", "4g", 0.2512, 0.0822, 0.599], ["O", "4g", 0.2673, 0.438, 0.9904]], "relaxed_in": "r²SCAN", "starting_structure": "a calculated one from the Materials Project"}, "ground_state": {"method": "r²SCAN", "program": "our DFT code", "energy_above_hull_meV_per_atom": 0, "magnetic_order_without_4f_moments": "none"}, "run_times": {"this_property": ["Our DFT code, r²SCAN relaxation in a fixed cell for the elastic constants, 9 runs (12 atoms, 126 k-points): from 8 s to 18 s (both of those: 5 steps) on 16 vCPUs (AMD EPYC), summing to 1.9 min."]}}